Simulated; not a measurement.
{"formula": "Zn3(PO4)2", "space_group": "P2_1/c", "property": "infrared spectrum", "method": {"name": "r²SCAN, from the harmonic vibrations at Γ and the Born charges", "program": "dft", "known_error": "In our tests of r²SCAN on 200 measured infrared and Raman lines of 41 crystals, half of the frequencies were within 1.6% and nine in ten within 7%, soft ones worst, but no intensity was compared with a measurement."}, "notes": ["By symmetry, the optical modes are 18Ag + 18Bg, seen in Raman spectra alone; and 20Au + 19Bu, seen in infrared spectra alone.", "Only a few kinds of bond are examined in naming a mode's motion, so it may also stretch others.", "The lines are at their harmonic, transverse frequencies. Stability away from Γ wasn't calculated. Intensities are areas, averaged over directions and for a mole of the formula as it's written. A relative one has the largest as 100, and is null where symmetry forbids the line. Brackets give the direction of the field that is absorbed. Only the main shares of the kinetic energy are given.", "The remaining notes are on the crystal's structure and ground state.", "The gap in r²SCAN is typically 20 to 30% too narrow, by our tests."], "caution": "Some of these results are doubtful; see the notes after them.", "values": {"infrared_active_lines": 39, "strongest_line_cm-1": 1024, "its_intensity_km_per_mol": 1711, "total_intensity_km_per_mol": 8214, "highest_polar_longitudinal_frequency_cm-1": 1167, "lines": [{"frequency_cm-1": 68, "symmetry": "Au (∥ b)", "relative_intensity": 3, "raman_active": false, "kinetic_energy": "O 50%, Zn 38%"}, {"frequency_cm-1": 77, "symmetry": "Au (∥ b)", "relative_intensity": 1, "raman_active": false, "kinetic_energy": "Zn 84%"}, {"frequency_cm-1": 83, "symmetry": "Bg", "relative_intensity": null, "raman_active": true, "kinetic_energy": "Zn 70%, O 21%"}, {"frequency_cm-1": 87, "symmetry": "Ag", "relative_intensity": null, "raman_active": true, "kinetic_energy": "Zn 78%, O 15%"}, {"frequency_cm-1": 95, "symmetry": "Ag", "relative_intensity": null, "raman_active": true, "kinetic_energy": "Zn 52%, O 36%"}, {"frequency_cm-1": 97, "symmetry": "Bu (⊥ b)", "relative_intensity": 1, "raman_active": false, "kinetic_energy": "Zn 91%"}, {"frequency_cm-1": 106, "symmetry": "Bu (⊥ b)", "relative_intensity": 0, "raman_active": false, "kinetic_energy": "Zn 66%, O 33%"}, {"frequency_cm-1": 108, "symmetry": "Bu (⊥ b)", "relative_intensity": 4, "raman_active": false, "kinetic_energy": "O 49%, Zn 46%"}, {"frequency_cm-1": 116, "symmetry": "Bg", "relative_intensity": null, "raman_active": true, "kinetic_energy": "Zn 60%, O 29%"}, {"frequency_cm-1": 122, "symmetry": "Au (∥ b)", "relative_intensity": 0, "raman_active": false, "kinetic_energy": "Zn 72%, O 23%"}, {"frequency_cm-1": 126, "symmetry": "Au (∥ b)", "relative_intensity": 9, "raman_active": false, "kinetic_energy": "Zn 66%, O 29%"}, {"frequency_cm-1": 132, "symmetry": "Bu (⊥ b)", "relative_intensity": 7, "raman_active": false, "kinetic_energy": "O 65%, Zn 20%, P 15%"}, {"frequency_cm-1": 137, "symmetry": "Ag", "relative_intensity": null, "raman_active": true, "kinetic_energy": "O 63%, Zn 21%, P 16%"}, {"frequency_cm-1": 146, "symmetry": "Bg", "relative_intensity": null, "raman_active": true, "kinetic_energy": "O 91%", "motion": "turns PO₄ groups"}, {"frequency_cm-1": 150, "symmetry": "Ag", "relative_intensity": null, "raman_active": true, "kinetic_energy": "O 71%, Zn 18%"}, {"frequency_cm-1": 152, "symmetry": "Ag", "relative_intensity": null, "raman_active": true, "kinetic_energy": "O 64%, Zn 20%, P 16%"}, {"frequency_cm-1": 155, "symmetry": "Au (∥ b)", "relative_intensity": 0, "raman_active": false, "kinetic_energy": "Zn 81%"}, {"frequency_cm-1": 168, "symmetry": "Bu (⊥ b)", "relative_intensity": 5, "raman_active": false, "kinetic_energy": "Zn 53%, O 44%"}, {"frequency_cm-1": 171, "symmetry": "Au (∥ b)", "relative_intensity": 0, "raman_active": false, "kinetic_energy": "O 60%, Zn 37%", "motion": "turns PO₄ groups"}, {"frequency_cm-1": 191, "symmetry": "Bg", "relative_intensity": null, "raman_active": true, "kinetic_energy": "O 66%, Zn 19%, P 16%"}, {"frequency_cm-1": 207, "symmetry": "Bu (⊥ b)", "relative_intensity": 16, "raman_active": false, "kinetic_energy": "O 50%, Zn 45%"}, {"frequency_cm-1": 208, "symmetry": "Au (∥ b)", "relative_intensity": 2, "raman_active": false, "kinetic_energy": "Zn 46%, O 44%"}, {"frequency_cm-1": 208, "symmetry": "Bg", "relative_intensity": null, "raman_active": true, "kinetic_energy": "Zn 62%, O 33%"}, {"frequency_cm-1": 223, "symmetry": "Ag", "relative_intensity": null, "raman_active": true, "kinetic_energy": "O 62%, Zn 36%"}, {"frequency_cm-1": 235, "symmetry": "Bg", "relative_intensity": null, "raman_active": true, "kinetic_energy": "O 67%, P 26%", "motion": "shifts PO₄ groups"}, {"frequency_cm-1": 238, "symmetry": "Bu (⊥ b)", "relative_intensity": 5, "raman_active": false, "kinetic_energy": "Zn 84%"}, {"frequency_cm-1": 238, "symmetry": "Au (∥ b)", "relative_intensity": 0, "raman_active": false, "kinetic_energy": "O 53%, Zn 36%"}, {"frequency_cm-1": 257, "symmetry": "Ag", "relative_intensity": null, "raman_active": true, "kinetic_energy": "O 81%", "motion": "turns PO₄ groups"}, {"frequency_cm-1": 268, "symmetry": "Au (∥ b)", "relative_intensity": 0, "raman_active": false, "kinetic_energy": "O 77%"}, {"frequency_cm-1": 270, "symmetry": "Bu (⊥ b)", "relative_intensity": 5, "raman_active": false, "kinetic_energy": "O 62%, Zn 33%"}, {"frequency_cm-1": 280, "symmetry": "Bg", "relative_intensity": null, "raman_active": true, "kinetic_energy": "O 57%, Zn 39%"}, {"frequency_cm-1": 286, "symmetry": "Ag", "relative_intensity": null, "raman_active": true, "kinetic_energy": "O 63%, Zn 25%"}, {"frequency_cm-1": 304, "symmetry": "Bg", "relative_intensity": null, "raman_active": true, "kinetic_energy": "O 74%, Zn 23%"}, {"frequency_cm-1": 313, "symmetry": "Bu (⊥ b)", "relative_intensity": 9, "raman_active": false, "kinetic_energy": "O 73%, Zn 22%"}, {"frequency_cm-1": 316, "symmetry": "Au (∥ b)", "relative_intensity": 0, "raman_active": false, "kinetic_energy": "O 70%, Zn 25%"}, {"frequency_cm-1": 338, "symmetry": "Au (∥ b)", "relative_intensity": 13, "raman_active": false, "kinetic_energy": "O 58%, Zn 30%", "motion": "stretches Zn–O"}, {"frequency_cm-1": 338, "symmetry": "Bu (⊥ b)", "relative_intensity": 7, "raman_active": false, "kinetic_energy": "O 62%, P 22%, Zn 16%", "motion": "stretches Zn–O"}, {"frequency_cm-1": 345, "symmetry": "Bg", "relative_intensity": null, "raman_active": true, "kinetic_energy": "O 73%, P 24%", "motion": "stretches Zn–O"}, {"frequency_cm-1": 351, "symmetry": "Ag", "relative_intensity": null, "raman_active": true, "kinetic_energy": "O 66%, Zn 24%", "motion": "stretches Zn–O"}, {"frequency_cm-1": 433, "symmetry": "Bg", "relative_intensity": null, "raman_active": true, "kinetic_energy": "O 90%", "motion": "bends PO₄ groups"}, {"frequency_cm-1": 439, "symmetry": "Bu (⊥ b)", "relative_intensity": 2, "raman_active": false, "kinetic_energy": "O 87%", "motion": "bends PO₄ groups"}, {"frequency_cm-1": 441, "symmetry": "Ag", "relative_intensity": null, "raman_active": true, "kinetic_energy": "O 92%", "motion": "bends PO₄ groups"}, {"frequency_cm-1": 443, "symmetry": "Au (∥ b)", "relative_intensity": 0, "raman_active": false, "kinetic_energy": "O 84%", "motion": "bends PO₄ groups"}, {"frequency_cm-1": 483, "symmetry": "Ag", "relative_intensity": null, "raman_active": true, "kinetic_energy": "O 95%", "motion": "bends PO₄ groups"}, {"frequency_cm-1": 499, "symmetry": "Bg", "relative_intensity": null, "raman_active": true, "kinetic_energy": "O 92%", "motion": "bends PO₄ groups"}, {"frequency_cm-1": 503, "symmetry": "Au (∥ b)", "relative_intensity": 1, "raman_active": false, "kinetic_energy": "O 93%", "motion": "bends PO₄ groups"}, {"frequency_cm-1": 512, "symmetry": "Bu (⊥ b)", "relative_intensity": 1, "raman_active": false, "kinetic_energy": "O 90%", "motion": "bends PO₄ groups"}, {"frequency_cm-1": 550, "symmetry": "Bu (⊥ b)", "relative_intensity": 7, "raman_active": false, "kinetic_energy": "O 67%, P 31%", "motion": "bends PO₄ groups"}, {"frequency_cm-1": 554, "symmetry": "Ag", "relative_intensity": null, "raman_active": true, "kinetic_energy": "O 63%, P 35%", "motion": "bends PO₄ groups"}, {"frequency_cm-1": 555, "symmetry": "Bg", "relative_intensity": null, "raman_active": true, "kinetic_energy": "O 68%, P 31%", "motion": "bends PO₄ groups"}, {"frequency_cm-1": 558, "symmetry": "Au (∥ b)", "relative_intensity": 5, "raman_active": false, "kinetic_energy": "O 70%, P 28%", "motion": "bends PO₄ groups"}, {"frequency_cm-1": 583, "symmetry": "Au (∥ b)", "relative_intensity": 13, "raman_active": false, "kinetic_energy": "O 71%, P 26%", "motion": "bends PO₄ groups"}, {"frequency_cm-1": 592, "symmetry": "Ag", "relative_intensity": null, "raman_active": true, "kinetic_energy": "O 69%, P 30%", "motion": "bends PO₄ groups"}, {"frequency_cm-1": 596, "symmetry": "Bu (⊥ b)", "relative_intensity": 13, "raman_active": false, "kinetic_energy": "O 72%, P 26%", "motion": "bends PO₄ groups"}, {"frequency_cm-1": 601, "symmetry": "Bg", "relative_intensity": null, "raman_active": true, "kinetic_energy": "O 79%, P 19%", "motion": "bends PO₄ groups"}, {"frequency_cm-1": 616, "symmetry": "Ag", "relative_intensity": null, "raman_active": true, "kinetic_energy": "O 80%, P 19%", "motion": "bends PO₄ groups"}, {"frequency_cm-1": 619, "symmetry": "Bu (⊥ b)", "relative_intensity": 16, "raman_active": false, "kinetic_energy": "O 82%", "motion": "bends PO₄ groups"}, {"frequency_cm-1": 626, "symmetry": "Bg", "relative_intensity": null, "raman_active": true, "kinetic_energy": "O 83%, P 15%", "motion": "bends PO₄ groups"}, {"frequency_cm-1": 635, "symmetry": "Au (∥ b)", "relative_intensity": 2, "raman_active": false, "kinetic_energy": "O 81%, P 15%", "motion": "bends PO₄ groups"}, {"frequency_cm-1": 946, "symmetry": "Au (∥ b)", "relative_intensity": 27, "raman_active": false, "kinetic_energy": "O 83%, P 17%", "motion": "stretches P–O"}, {"frequency_cm-1": 949, "symmetry": "Ag", "relative_intensity": null, "raman_active": true, "kinetic_energy": "O 74%, P 26%", "motion": "stretches P–O"}, {"frequency_cm-1": 955, "symmetry": "Bu (⊥ b)", "relative_intensity": 15, "raman_active": false, "kinetic_energy": "O 86%", "motion": "stretches P–O"}, {"frequency_cm-1": 965, "symmetry": "Bg", "relative_intensity": null, "raman_active": true, "kinetic_energy": "O 93%", "motion": "stretches P–O"}, {"frequency_cm-1": 988, "symmetry": "Au (∥ b)", "relative_intensity": 63, "raman_active": false, "kinetic_energy": "O 66%, P 34%", "motion": "stretches P–O antisymmetrically"}, {"frequency_cm-1": 1008, "symmetry": "Bu (⊥ b)", "relative_intensity": 20, "raman_active": false, "kinetic_energy": "O 61%, P 39%", "motion": "stretches P–O antisymmetrically"}, {"frequency_cm-1": 1015, "symmetry": "Ag", "relative_intensity": null, "raman_active": true, "kinetic_energy": "O 82%, P 18%", "motion": "stretches P–O"}, {"frequency_cm-1": 1021, "symmetry": "Ag", "relative_intensity": null, "raman_active": true, "kinetic_energy": "O 62%, P 38%", "motion": "stretches P–O antisymmetrically"}, {"frequency_cm-1": 1024, "symmetry": "Bu (⊥ b)", "relative_intensity": 100, "raman_active": false, "kinetic_energy": "O 67%, P 33%", "motion": "stretches P–O antisymmetrically"}, {"frequency_cm-1": 1035, "symmetry": "Bg", "relative_intensity": null, "raman_active": true, "kinetic_energy": "O 59%, P 40%", "motion": "stretches P–O antisymmetrically"}, {"frequency_cm-1": 1035, "symmetry": "Au (∥ b)", "relative_intensity": 0, "raman_active": false, "kinetic_energy": "O 64%, P 36%", "motion": "stretches P–O antisymmetrically"}, {"frequency_cm-1": 1059, "symmetry": "Bu (⊥ b)", "relative_intensity": 97, "raman_active": false, "kinetic_energy": "O 64%, P 36%", "motion": "stretches P–O antisymmetrically"}, {"frequency_cm-1": 1076, "symmetry": "Ag", "relative_intensity": null, "raman_active": true, "kinetic_energy": "O 63%, P 37%", "motion": "stretches P–O antisymmetrically"}, {"frequency_cm-1": 1079, "symmetry": "Au (∥ b)", "relative_intensity": 6, "raman_active": false, "kinetic_energy": "O 63%, P 37%", "motion": "stretches P–O antisymmetrically"}, {"frequency_cm-1": 1093, "symmetry": "Bg", "relative_intensity": null, "raman_active": true, "kinetic_energy": "O 63%, P 37%", "motion": "stretches P–O antisymmetrically"}, {"frequency_cm-1": 1119, "symmetry": "Bg", "relative_intensity": null, "raman_active": true, "kinetic_energy": "O 62%, P 38%", "motion": "stretches P–O antisymmetrically"}]}, "structure": {"cell": {"a": 5.042, "b": 8.426, "c": 8.656, "beta": 119.97}, "sites": [["Zn", "2a", 0, 0, 0], ["Zn", "4e", 0.0419, 0.1386, 0.6187], ["P", "4e", 0.3367, 0.6912, 0.3046], ["O", "4e", 0.184, 0.6425, 0.7487], ["O", "4e", 0.1923, 0.5794, 0.1411], ["O", "4e", 0.2753, 0.6315, 0.4503], ["O", "4e", 0.3167, 0.1976, 0.1261]], "relaxed_in": "r²SCAN", "starting_structure": "a calculated one from the Materials Project"}, "ground_state": {"method": "r²SCAN", "program": "dft", "energy_above_hull_meV_per_atom": 0, "magnetic_order": "none"}, "notes_on_the_results": {"notes": ["The second strongest line, at 1059 cm⁻¹, is 97% as strong as the strongest, so a small error could make them change places.", "The Born charges, as means over directions and each element's atoms, are 2.27 for Zn, 3.54 for P and −1.74 for O. A line's dipole needn't follow from the mean Born charges, since their principal values run from −2.90 to −0.99 for O."]}, "run_times": {"this_property": ["r²SCAN DFPT Γ-point phonons, permittivity and Born charges with their ground state (26 atoms, 36 k-points, further k-points of its own for the field's response): 93 s on 16 vCPUs (AMD EPYC)."]}}